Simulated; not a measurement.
{"formula": "Fe2Rh3Ir4", "space_group": "C2/m", "property": "Mössbauer parameters", "of": {"nucleus": "193Ir"}, "method": {"name": "r²SCAN", "program": "dft", "known_error": "These runs use the DFT code's usual PAW data, as the ground state did."}, "notes": ["The hyperfine field rests on the calculated magnetic order, leaves out its orbital and dipolar parts, which can be as large, and isn't given as a value. It has hardly been tested at this nucleus, and may be several times off.", "Spin–orbit coupling is left out, which can move the gradients at and beside Ir. In our tests it moved some heavy elements' by next to nothing, and Bi's in Bi₂Se₃ by over half.", "The gradients are those of the magnetic state, whose order, uneven filling of the orbitals or slight distortion can give a site a gradient or an asymmetry that the structure's symmetry forbids.", "The remaining notes are on the crystal's structure and ground state.", "r²SCAN puts the magnetic metals Cr, Fe and Co too low in energy beside many of their compounds, so one that has been made can seem unstable, most of all where that element is among its competing phases.", "r²SCAN can give a metal moments that are too large, or that the real one lacks, and can choose the wrong order."], "caution": "Some of these results are doubtful; see the notes after them.", "structure": {"cell": {"a": 14.116, "b": 2.71, "c": 7.177, "beta": 115.63}, "sites": [["Fe", "4i", 0.3381, 0, 0.9969], ["Rh", "2a", 0, 0, 0], ["Rh", "4i", 0.1531, 0, 0.6901], ["Ir", "4i", 0.183, 0, 0.3337], ["Ir", "4i", 0.4792, 0, 0.663]], "relaxed_in": "r²SCAN", "starting_structure": "a calculated one from the Alexandria database"}, "values": {"sites": {"Ir1": {"isomer_shift_mm_per_s": 0.48, "quadrupole_splitting_mm_per_s": -0.46, "Vzz_1e21_V_per_m2": -2.98, "asymmetry": 0.03, "Vzz_axis": "at 31° to its shortest bond (to Fe)", "contact_hyperfine_field_T": null}, "Ir2": {"isomer_shift_mm_per_s": 0.41, "quadrupole_splitting_mm_per_s": -0.27, "Vzz_1e21_V_per_m2": -1.69, "asymmetry": 0.4, "Vzz_axis": "at 86° to its shortest bond (to Ir)", "contact_hyperfine_field_T": null}}, "mean_isomer_shift_mm_per_s": 0.45}, "ground_state": {"method": "r²SCAN", "program": "dft", "energy_above_hull_meV_per_atom": 46, "magnetic_order": "antiferromagnetic"}, "notes_on_the_results": {"notes": ["The parameters are for atoms at rest. Velocities are for the γ ray of 73 keV. The splitting has the sign of eQVzz, for the ground level's tabulated quadrupole moment Q of +751 mb (Stone, IAEA, INDC(NDS)-0833, 2021). A site's number counts its element's sites in the structure's order.", "At Ir1 the calculation gives a contact hyperfine field of size 18.1 T.", "At Ir2, a coarser mesh of k-points changes the quadrupole splitting by 0.03 mm/s.", "At Ir2 the calculation gives a contact hyperfine field of size 20.3 T.", "By Löwdin's projections in the DFT code, Ir1's d orbitals hold 7.91 electrons, and dxy + dx²−y² − (dxz + dyz)/2 − dz² is −0.13, with z along the axis of Vzz; Ir2's d orbitals hold 7.88 electrons, and dxy + dx²−y² − (dxz + dyz)/2 − dz² is −0.10, with z along the axis of Vzz. These counts move charge from anions to cations, so they compare only between sites with like neighbours, and to about 0.03 electron. A positive imbalance makes Vzz more positive, but uneven p orbitals, which aren't counted, often outweigh it.", "The isomer shift is against Ir metal, from the density at the nucleus by a straight line that is fitted to the measured shifts of 7 sites. So few sites make the known error itself unsure, and five of them are complex ions, which we calculated in salts of our own choice."]}, "run_times": {"this_property": ["r²SCAN single point with electric field gradients (18 atoms, 875 k-points, spin-polarised): 6.2 min on 16 vCPUs (Intel Xeon).", "r²SCAN single point with electric field gradients on a coarser k-mesh as a check (18 atoms, 400 k-points, spin-polarised): 2.8 min on 16 vCPUs (Intel Xeon).", "r²SCAN single point (18 atoms, 400 k-points, spin-polarised): 74 s on 16 vCPUs (AMD EPYC).", "Together these used 2.7 vCPU-hours."]}}